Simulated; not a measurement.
{"title": "A matched pair for the selective deposition of Ru: Ru(dmpd)₂, with no inhibitor, on Ru(0001) and on Ta₂O₅", "precursor": "Ru(dmpd)₂ [bis(2,4-dimethylpentadienyl)ruthenium]", "co-reactant": "H₂ [hydrogen]", "series": ["Selective deposition: each precursor, with no inhibitor, on two surfaces. The first is bare Ru(0001), and the second is amorphous Ta₂O₅ with 4.7 OH per nm²", "Selective deposition: Ru(dmpd)₂ [bis(2,4-dimethylpentadienyl)ruthenium], with no inhibitor, on two surfaces. The first is bare Ru(0001), and the second is each member in turn"], "method": "Plane-wave PAW DFT, on periodic slabs. Learned potentials quenched any glass and proposed the poses and paths, and r²SCAN+rVV10 refined the lowest, so it gives the structures, bond lengths and charges. The other functionals' energies are single points on those structures, with hybrids only where the slab has a gap. A lower pose or path may exist, and only a few sorts of first reaction were searched.", "known_errors": "Such calculations failed our test of whether they predict a measured selectivity. A kinetic rule, which we fixed beforehand, turned their energies into a call of growth on one surface, on the other, or with no selectivity. It was right for 22 of 50 published cases (44%), where always saying “no selectivity” is right for 25. Of the 25 selective cases it got 6 and had 3 backwards, and it called 9 of the other 25 selective. Where all the functionals agreed it was right for 19 of 38. On 24 further cases it got 11, as does that same guess. This tests the slabs, the energies and that rule together, and says nothing of any one energy's accuracy. The simpler comparisons of rates that are given here weren't tested themselves, and neither they nor the methods' agreement should be read as a forecast of whether or where a film grows. Each surface is one small, ideal patch, which is taken to stay as it is. A rate is that of the most reactive site that was found, however scarce, so a face with few such sites can seem as reactive as one with many. Steps, grain boundaries, dirt, later reactions, the precursor's decomposition in the gas and the growth of nuclei are left out, so a ratio of first steps' rates isn't a film's selectivity. This method's transition states missed our check against measurements: r²SCAN+rVV10 put 18 of 19, mostly of small molecules on silicon and metals, lower against the gas than experiments do, and was off by 0.38 eV on average (76% of their mean size, or 3.7 decades in a rate at 250 °C), and rev-vdW-DF2 by 0.30 eV (59%). A second check judged r²SCAN+rVV10's mean errors by pass marks that we fixed beforehand. Its measurements are mostly of small molecules, and its desorptions mostly of weakly bound ones, near 200 K. The 55 free-energy barriers to desorption from metals were 22% off, mostly too high, which passes, but is no better than guessing one value for all (rev-vdW-DF2 was 30% off, mostly too low, and misses). Without Au and Ag r²SCAN+rVV10's error is 32%, which would miss. The 31 on bare oxides and graphite were 18% off, which passes (rev-vdW-DF2 was 29% off, and misses). The 20 prefactors of desorption were 1.5 decades off, mostly too high, which only just passes, but is no better than guessing one value for all. The 16 free-energy barriers to a first reaction on metals were 26% off, mostly too low, which misses (rev-vdW-DF2 was 26% off, mostly too low, and misses). The 14 free-energy barriers to a layer's decomposition on metals were 51% off, mostly too high, which misses, and is no better than guessing one value for all (rev-vdW-DF2 was 50% off, and misses). The worst was four times too high, in a perfect layer that left its fragments no free site, and 3 more layers gave no value. The 10 chances that a precursor reacts at a collision were 4.2 decades off, too high in 8, which misses, and is no better than guessing one value for all (rev-vdW-DF2 was 4.0 decades off, too high in 8, and misses). About half of those references are our estimates from the dose that saturates a face, whereas the calculation is for its best site. The 12 chances that H₂ or CH₄ reacts at a collision with a metal were 1.6 decades off, too high in 12, which passes (rev-vdW-DF2 was 1.0 decades off, too high in 10, and passes). The 43 full layers' densities were 27% off, which misses. On metals the outcome was right for 42 of 43 molecules that react on heating, and 18 of 27 that leave whole, which misses. Another 5 of its slowest cases hadn't ended. No rate was checked for a precursor of Mo, Ru or Hf, on a native oxide, or for any precursor on a layer. The Ta₂O₅ slab isn't in its lowest form. The values here count from the slab as it was prepared, unless they say otherwise.", "definitions": "Energies are electronic ones, in eV, with no zero-point term. A binding energy, a top and a reaction energy count from the surface and the molecule apart, and are negative where they lie lower. A reaction's top is its highest saddle, or what stands in for one, and its products may lie higher still. Its barrier is that top above the whole molecule's bound state, as it's given. No barrier was searched between that state and the gas or a path's start, so the desorption barrier is taken as the binding's size. A reaction's values are those of the site where its path was followed, and its product may lie lower at another. A table of the fastest reaction's rates takes each method's own fastest at each temperature. A star marks what is bound to the surface, and ·H a molecule or ligand that has taken up a hydrogen.", "rates": {"about": "Rates are by transition-state theory, from each named method's energies on r²SCAN+rVV10's structures, with a value for each temperature. The spread is the range of the methods' logarithms. rev-vdW-DF2 and optB88-vdW are close kin, so their agreement shows little. Gases are ideal, with their translation, rigid rotation, symmetry number and spin. Calculated vibrations are r²SCAN+rVV10's harmonic ones, of the whole molecule and of the surface's light atoms that it engages. A small imaginary one counts as real, and any under 50 cm⁻¹ is raised to that. Every site is taken to cover 0.2 nm², to match the calculated one, to ignore its neighbours and to trap each molecule that strikes it while it's empty. Desorption follows from that by detailed balance. “At once” marks a constant over kT/h, about 10¹³ s⁻¹, where this theory fails and no spread is given. A reaction's rate is how fast an unreacted site is converted for good, if that were its only reaction. A product can fall back until its by-product leaves, or until a further step uses it up, which is assumed to take a second. Only the time that a site spends unreacted is counted, so a rate can exceed that step's. An H atom that splits off an arriving molecule on a metal is assumed not to return. The rate includes the wait for a molecule, so it can't exceed the collisions, and methods that all reach that limit may still differ on the barrier. Tunnelling, other conformers and a weakly bound molecule's free gliding are left out, so the spread isn't the whole error. These are single steps on an ideal face, and not rates of growth.", "celsius": [150, 250, 350], "pressures_Pa": {"precursor": 10, "co-reactant": 100}}, "surfaces": {"Ru(0001)": {"is": "bare Ru(0001)", "work_function_eV": {"r²SCAN+rVV10": 5.15}}, "Ta₂O₅": {"is": "amorphous Ta₂O₅ with 4.7 OH per nm²", "note": "This is one patch of 1.3 nm² of one glass, whose sites differ from each other and from other patches'.", "slab's_band_edges_from_the_vacuum_eV": {"r²SCAN+rVV10": {"highest_filled": -6.63, "lowest_empty": -2.87}, "HSE06-D3(BJ)": {"highest_filled": -7.41, "lowest_empty": -2.54}}}}, "precursor_on_the_clean_surfaces": {"Ru(0001)": {"cell": "1.01 nm², 64 atoms before the gas, 3×3 k-points and 510 eV", "doubts": ["Some of these results are doubtful; see the notes after them."], "whole_molecule": {"held_by": "3 bonds between its Ru and the face's Ru and 8 bonds between its C and the face's Ru", "shortest_distances_Å": {"its Ru to the face's Ru": 2.62, "its C to the face's Ru": 2.16}, "its_most_stretched_bond": "Ru–C, by 91%", "bader_charge_of_the_bound_molecule_e": -0.93, "binding_energy_eV": {"r²SCAN+rVV10": -3.71, "rev-vdW-DF2": -3.01, "optB88-vdW": -2.71, "spread": "1.00 eV (27%)"}, "vibrations": "calculated", "desorption": {"log10_prefactor_per_second_at_250_C": 19.7, "log10_rate_constant_per_second": {"r²SCAN+rVV10": [-27.1, -18.2, -12.1], "rev-vdW-DF2": [-18.8, -11.4, -6.5], "optB88-vdW": [-15.1, -8.5, -4.0], "spread": [12.0, 9.7, 8.1]}}}, "fastest_reaction_by_r²SCAN+rVV10_at_250_C": {"equation": "Ru(dmpd)₂ → C₁₄H₂₁Ru* + H*, by C–H scission", "doubts": ["Some of these results are doubtful; see the notes after them."], "sort": "scission of one of its C–H bonds", "lengths_at_its_top_Å": {"C–H, parting": 1.42}, "bader_charge_of_the_gas's_atoms_at_its_end_e": -1.31, "barrier_eV": {"r²SCAN+rVV10": 0.06, "rev-vdW-DF2": 0.06, "optB88-vdW": 0.1, "spread": "0.04 eV"}, "top_eV": {"r²SCAN+rVV10": -3.65, "rev-vdW-DF2": -2.96, "optB88-vdW": -2.6, "spread": "1.05 eV (29%)"}, "reaction_energy_eV": {"r²SCAN+rVV10": -4.45, "rev-vdW-DF2": -3.7, "optB88-vdW": -3.37, "spread": "1.08 eV (24%)"}, "vibrations": "calculated", "notes_on_the_results": {"doubts": ["On its path the molecule comes near its periodic image, so the values include that contact.", "Its reaction energy is that of a lower form of the product, to which no way was calculated."]}}, "log10_rate_of_the_fastest_reaction_per_site_per_second": {"r²SCAN+rVV10": [4.2, 4.1, 4.1], "rev-vdW-DF2": [4.2, 4.1, 4.1], "optB88-vdW": [4.2, 4.1, 4.1], "spread": [0.0, 0.0, 0.0]}, "notes_on_the_results": {"doubts": ["The bound molecule comes within 2.5 Å of its periodic image, so its energy includes that contact.", "The bound molecule has a bond far longer than in the gas (Ru–C, by 91%), so it's only loosely called whole. Its binding, and the barriers that count from it, are those of a molecule that has already opened or partly come apart."]}}, "Ta₂O₅": {"cell": "1.27 nm², 102 atoms before the gas, 1×1 k-points and 540 eV", "whole_molecule": {"held_by": "no bond or hydrogen bond, going by distances", "shortest_distances_Å": {"its H to the face's Ta": 2.53}, "bader_charge_of_the_bound_molecule_e": 0.1, "binding_energy_eV": {"r²SCAN+rVV10": -1.41, "rev-vdW-DF2": -1.12, "optB88-vdW": -1.5, "HSE06-D3(BJ)": -1.58, "ωB97M-V": -1.49, "spread": "0.46 eV (33%)"}, "vibrations": "calculated", "desorption": {"log10_prefactor_per_second_at_250_C": 18.3, "log10_rate_constant_per_second": {"r²SCAN+rVV10": [3.0, 6.0, 7.9], "rev-vdW-DF2": [6.5, 8.8, 10.3], "optB88-vdW": [1.9, 5.1, 7.2], "HSE06-D3(BJ)": [1.1, 4.4, 6.6], "ωB97M-V": [2.1, 5.2, 7.3], "spread": [5.4, 4.4, 3.7]}}}, "fastest_reaction_by_r²SCAN+rVV10_at_250_C": {"equation": "O–H* + Ru(dmpd)₂ → O–Ru(dmpd)* + Hdmpd", "doubts": ["Some of these results are doubtful; see the notes after them."], "sort": "exchange of its dmpd with the face's O–H", "lengths_at_its_top_Å": {"O–H, parting": 1.35, "H–C, forming": 1.44, "Ru–O, forming": 3.24}, "barrier_eV": {"r²SCAN+rVV10": 0.6, "rev-vdW-DF2": 0.47, "optB88-vdW": 0.48, "HSE06-D3(BJ)": 0.59, "ωB97M-V": 0.73, "spread": "0.26 eV (43%)"}, "top_eV": {"r²SCAN+rVV10": -0.8, "rev-vdW-DF2": -0.64, "optB88-vdW": -1.03, "HSE06-D3(BJ)": -0.98, "ωB97M-V": -0.76, "spread": "0.39 eV (49%)"}, "reaction_energy_with_the_by_product_in_the_gas_eV": {"r²SCAN+rVV10": 0.1, "rev-vdW-DF2": 0.24, "optB88-vdW": -0.04, "HSE06-D3(BJ)": -0.02, "ωB97M-V": 0.03, "spread": "0.28 eV (280%)"}, "vibrations": "calculated", "log10_prefactor_per_second_at_250_C": 12.5, "notes_on_the_results": {"doubts": ["Its saddle is that of one stage of the reaction, and wasn't joined to the reactants and the product, so a higher one may lie on the way."]}}, "log10_rate_of_the_fastest_reaction_per_site_per_second": {"r²SCAN+rVV10": [3.0, 4.0, 3.9], "rev-vdW-DF2": [2.5, 3.1, 3.2], "optB88-vdW": [3.6, 4.1, 4.1], "HSE06-D3(BJ)": [2.6, 4.1, 4.1], "ωB97M-V": [2.9, 4.1, 3.9], "spread": [1.1, 1.0, 0.9]}}}, "co_reactant_on_the_clean_surface": {"Ru(0001)": {"cell": "1.01 nm², 64 atoms before the gas, 3×3 k-points and 510 eV", "doubts": ["Some of these results are doubtful; see the notes after them."], "whole_molecule": {"held_by": "2 bonds between its H and the face's Ru", "shortest_distances_Å": {"its H to the face's Ru": 1.7}, "its_most_stretched_bond": "H–H, by 28%", "bader_charge_of_the_bound_molecule_e": -0.07, "binding_energy_eV": {"r²SCAN+rVV10": -0.68, "rev-vdW-DF2": -0.51, "optB88-vdW": -0.43, "spread": "0.25 eV (37%)"}, "vibrations": "calculated", "desorption": {"log10_prefactor_per_second_at_250_C": 14.7, "log10_rate_constant_per_second": {"r²SCAN+rVV10": [7.1, 8.5, 9.5], "rev-vdW-DF2": [9.1, 10.2, 10.9], "optB88-vdW": [10.1, 11.0, 11.6], "spread": [3.0, 2.5, 2.1]}}}, "fastest_reaction_by_r²SCAN+rVV10_at_250_C": {"equation": "H₂ → H* + H*", "doubts": ["Some of these results are doubtful; see the notes after them."], "sort": "scission of its H–H bond", "lengths_at_its_top_Å": {"H–H, parting": 1.17}, "bader_charge_of_the_gas's_atoms_at_its_end_e": -0.56, "barrier_eV": {"r²SCAN+rVV10": 0.02, "rev-vdW-DF2": 0.03, "optB88-vdW": 0.04, "spread": "0.02 eV"}, "top_eV": {"r²SCAN+rVV10": -0.66, "rev-vdW-DF2": -0.48, "optB88-vdW": -0.38, "spread": "0.28 eV (42%)"}, "reaction_energy_eV": {"r²SCAN+rVV10": -1.38, "rev-vdW-DF2": -1.17, "optB88-vdW": -1.04, "spread": "0.34 eV (25%)"}, "vibrations": "calculated", "notes_on_the_results": {"doubts": ["By r²SCAN+rVV10 at 250 °C its H could return within a second, so its rate holds only if that H is carried off."]}}, "log10_rate_of_the_fastest_reaction_per_site_per_second": {"r²SCAN+rVV10": [6.3, 6.2, 6.2], "rev-vdW-DF2": [6.3, 6.2, 6.2], "optB88-vdW": [6.3, 6.2, 6.2], "spread": [0.0, 0.0, 0.0]}, "notes_on_the_results": {"doubts": ["The bound molecule has a bond far longer than in the gas (H–H, by 28%), so it's only loosely called whole."]}}}, "co_reactant_on_what_the_precursor_leaves_at_250_C": {"Ta₂O₅": {"the_fragment": "It's the product of O–H* + Ru(dmpd)₂ → O–Ru(dmpd)* + Hdmpd. The fragment is taken as given. By r²SCAN+rVV10 at 250 °C and 10 Pa it forms at 10^4.0 s⁻¹ for each site. That first reaction has doubts of its own. An atom that is called the face's may be the fragment's.", "cell": "1.27 nm², 120 atoms before the gas, 1×1 k-points and 540 eV", "whole_molecule": {"held_by": "2 bonds between its H and the face's Ru", "shortest_distances_Å": {"its H to the face's Ru": 1.7}, "its_most_stretched_bond": "H–H, by 18%", "bader_charge_of_the_bound_molecule_e": -0.02, "binding_energy_eV": {"r²SCAN+rVV10": -0.44, "rev-vdW-DF2": -0.35, "optB88-vdW": -0.35, "HSE06-D3(BJ)": -0.43, "ωB97M-V": -0.48, "spread": "0.13 eV (30%)"}, "vibrations": "calculated", "desorption": {"log10_prefactor_per_second_at_250_C": 15.6, "log10_rate_constant_per_second": {"r²SCAN+rVV10": [11.6, 12.3, 12.9], "rev-vdW-DF2": [12.6, "at once", "at once"], "optB88-vdW": [12.7, "at once", "at once"], "HSE06-D3(BJ)": [11.7, 12.5, 13.0], "ωB97M-V": [11.1, 11.9, 12.5], "spread": [1.6, null, null]}}}, "fastest_reaction_by_r²SCAN+rVV10_at_250_C": {"equation": "Ru(dmpd)* + H₂ → RuH* + Hdmpd", "doubts": ["Some of these results are doubtful; see the notes after them."], "sort": "transfer of its hydrogen to the fragment's dmpd", "lengths_at_its_top_Å": {"H–H, parting": 1.88, "H–C, forming": 1.53, "Ru–H, forming": 1.61}, "barrier_eV": {"r²SCAN+rVV10": 0.23, "rev-vdW-DF2": 0.22, "optB88-vdW": 0.23, "HSE06-D3(BJ)": 0.26, "ωB97M-V": 0.3, "spread": "0.08 eV (35%)"}, "top_eV": {"r²SCAN+rVV10": -0.21, "rev-vdW-DF2": -0.13, "optB88-vdW": -0.11, "HSE06-D3(BJ)": -0.17, "ωB97M-V": -0.19, "spread": "0.10 eV (48%)"}, "reaction_energy_with_the_by_product_in_the_gas_eV": {"r²SCAN+rVV10": 2.97, "rev-vdW-DF2": 2.89, "optB88-vdW": 2.94, "HSE06-D3(BJ)": 2.92, "ωB97M-V": 2.97, "spread": "0.08 eV (3%)"}, "the_same_with_the_product_settled_to_a_lower_form_which_the_rates_do_not_use_eV": {"r²SCAN+rVV10": 2.21, "rev-vdW-DF2": 2.33, "optB88-vdW": 2.4, "HSE06-D3(BJ)": 2.13, "ωB97M-V": 2.22, "spread": "0.27 eV (12%)"}, "desorption_barrier_of_the_by_product_eV": {"r²SCAN+rVV10": 3.26, "rev-vdW-DF2": 3.07, "optB88-vdW": 3.12, "HSE06-D3(BJ)": 3.22, "ωB97M-V": 3.32, "spread": "0.25 eV (8%)"}, "vibrations": "calculated", "log10_prefactor_per_second_at_250_C": 12.5, "notes_on_the_results": {"doubts": ["By r²SCAN+rVV10 at 250 °C its product mostly falls back, so its rate rests on the assumed further step, and would be higher if that is quicker.", "One of its bonds parts where no saddle was located, so its saddle is that of another stage."]}}, "log10_rate_of_the_fastest_reaction_per_site_per_second": {"r²SCAN+rVV10": [-8.1, -8.5, -8.8], "rev-vdW-DF2": [-9.4, -9.6, -9.7], "optB88-vdW": [-9.5, -9.6, -9.7], "HSE06-D3(BJ)": [-8.1, -8.5, -8.8], "ωB97M-V": [-7.4, -7.9, -8.3], "spread": [2.1, 1.7, 1.4]}, "other_reactions": [{"equation": "Ru(dmpd)* + H₂ → RuH(dmpd)* + H*, with that H on an atom that held the fragment", "doubts": ["Where a top has no imaginary vibration, its softest one is taken as the reaction's.", "Some of these results are doubtful; see the notes after them."], "r²SCAN+rVV10": {"top_eV": 0.68, "reaction_energy_eV": 0.36}, "notes_on_the_results": {"doubts": ["At 250 °C its product mostly falls back.", "Another proposed path, which might be lower, came to nothing in DFT.", "Its top has no imaginary vibration among the atoms that were moved, so it's very flat, or needs more of the face to move.", "Its reaction energy is that of a lower form of the product, to which no way was calculated."]}}]}}, "comparison": {"about": "These are calculated steps on ideal slabs, and no forecast of whether or where a film grows, even where the methods agree. A rule that we built on such steps called 22 of 50 published cases of selective deposition rightly (44%), where always saying “no selectivity” gets 25. What follows comes from the same states as the rates above. The precursor's uptake is how often an empty site gains it for at least a second. Where the bound molecule stays that long, every collision is assumed to count, less any that a calculated saddle before that state turns back. Otherwise it's the collisions times the chance of its likeliest reaction that leaves its central atom there. It has a range where a product can fall back or carry that atom off, or where the whole molecule, if it ignored its neighbours, would fill most sites but leaves within a second, as the further step that uses that state up takes a second or no time. Where r²SCAN+rVV10 has a by-product leave within that second, its calculated exit is the further step, and gives no range.", "log10_of_the_precursor's_uptake_on_Ru(0001)_over_that_on_Ta₂O₅": {"r²SCAN+rVV10": [0.3, 0.2, 0.2], "rev-vdW-DF2": [1.6, 1.1, 0.9], "optB88-vdW": [0.0, 0.0, 0.0], "spread": [1.6, 1.1, 0.9]}, "at_250_C": "By r²SCAN+rVV10, on Ru(0001) the precursor binds by 3.7 eV and stays, and is assumed to be taken up at every collision, which is an upper limit, as any barrier on its way in is left out. On Ru(0001) its bound state already has a bond far longer than in the gas, and so is partly reacted. On Ta₂O₅ the precursor is taken up by reacting (O–H* + Ru(dmpd)₂ → O–Ru(dmpd)* + Hdmpd), at about 10^4 s⁻¹. On Ta₂O₅ part of that reaction's way has no calculated top, so the rate may be too high. Its calculated uptake is within tenfold on the two by r²SCAN+rVV10 and optB88-vdW, but at least tenfold faster on Ru(0001) by rev-vdW-DF2. It's over 1 s⁻¹ on both by all 3 methods."}}